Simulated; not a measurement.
{"formula": "CH9Cl2N5", "space_group": "P2_1/c", "property": "electric field gradients and quadrupole couplings", "method": {"name": "r²SCAN+rVV10", "program": "dft", "known_error": "In our tests on 74 crystals, 83 quadrupole couplings of various elements lay typically 10% from the measured ones, and within 25% four times in five, though small ones can be far off."}, "notes": ["The gradients are for atoms at rest. Vzz is the tensor's principal value of largest size. A coupling is the size of eQVzz/h, for the isotope's tabulated quadrupole moment Q (Stone, IAEA, INDC(NDS)-0833, 2021). A site's number counts its element's sites in the structure's order.", "Our tests had no ²H, and no ¹⁴N in a molecule. Where water or a CH₃, NH₃ or NH₄ group turns, a measured coupling is an average, and can be far smaller.", "The remaining notes are on the crystal's structure and ground state.", "In a crystal of molecules, the gap in r²SCAN+rVV10 was typically 35 to 45% narrower than by G₀W₀ in our tests."], "caution": "Some of these results are doubtful; see the notes after them.", "structure": {"cell": {"a": 4.52, "b": 21.225, "c": 6.894, "beta": 94.76}, "sites": [["C", "4e", 0.0752, 0.1241, 0.115], ["H", "4e", 0.0076, 0.0786, 0.5559], ["H", "4e", 0.1239, 0.6855, 0.7762], ["H", "4e", 0.1885, 0.7018, 0.4464], ["H", "4e", 0.1939, 0.6452, 0.1695], ["H", "4e", 0.1901, 0.2177, 0.8208], ["H", "4e", 0.2364, 0.0455, 0.4068], ["H", "4e", 0.3029, 0.1218, 0.4861], ["H", "4e", 0.3367, 0.0466, 0.12], ["H", "4e", 0.3635, 0.0978, 0.9262], ["N", "4e", 0.0393, 0.6706, 0.4952], ["N", "4e", 0.0509, 0.6113, 0.2164], ["N", "4e", 0.0587, 0.1784, 0.8188], ["N", "4e", 0.141, 0.0884, 0.4423], ["N", "4e", 0.3001, 0.0904, 0.0623], ["Cl", "4e", 0.3224, 0.5428, 0.7838], ["Cl", "4e", 0.4675, 0.7083, 0.045]], "relaxed_in": "r²SCAN+rVV10", "starting_structure": "a measured one from the Crystallography Open Database"}, "values": {"sites": {"C": {"Vzz_1e21_V_per_m2": 2.49, "asymmetry": 0.31}, "H1": {"Vzz_1e21_V_per_m2": 2.3, "asymmetry": 0.1, "isotope": "2H", "quadrupole_coupling_size_MHz": 0.159, "highest_NQR_line_MHz": 0.123}, "H2": {"Vzz_1e21_V_per_m2": 3.23, "asymmetry": 0.19, "isotope": "2H", "quadrupole_coupling_size_MHz": 0.223, "highest_NQR_line_MHz": 0.178}, "H3": {"Vzz_1e21_V_per_m2": 3.16, "asymmetry": 0.21, "isotope": "2H", "quadrupole_coupling_size_MHz": 0.219, "highest_NQR_line_MHz": 0.175}, "H4": {"Vzz_1e21_V_per_m2": 2.56, "asymmetry": 0.29, "isotope": "2H", "quadrupole_coupling_size_MHz": 0.177, "highest_NQR_line_MHz": 0.145}, "H5": {"Vzz_1e21_V_per_m2": 3.22, "asymmetry": 0.18, "isotope": "2H", "quadrupole_coupling_size_MHz": 0.223, "highest_NQR_line_MHz": 0.177}, "H6": {"Vzz_1e21_V_per_m2": 2.37, "asymmetry": 0.08, "isotope": "2H", "quadrupole_coupling_size_MHz": 0.164, "highest_NQR_line_MHz": 0.126}, "H7": {"Vzz_1e21_V_per_m2": 2.45, "asymmetry": 0.06, "isotope": "2H", "quadrupole_coupling_size_MHz": 0.169, "highest_NQR_line_MHz": 0.13}, "H8": {"Vzz_1e21_V_per_m2": 3.13, "asymmetry": 0.2, "isotope": "2H", "quadrupole_coupling_size_MHz": 0.217, "highest_NQR_line_MHz": 0.173}, "H9": {"Vzz_1e21_V_per_m2": 3.37, "asymmetry": 0.13, "isotope": "2H", "quadrupole_coupling_size_MHz": 0.233, "highest_NQR_line_MHz": 0.183}, "N1": {"Vzz_1e21_V_per_m2": -10.4, "asymmetry": 0.46, "isotope": "14N", "quadrupole_coupling_size_MHz": 5.13, "highest_NQR_line_MHz": 4.44}, "N2": {"Vzz_1e21_V_per_m2": -12.4, "asymmetry": 0.76, "isotope": "14N", "quadrupole_coupling_size_MHz": 6.11, "highest_NQR_line_MHz": 5.74}, "N3": {"Vzz_1e21_V_per_m2": -11.9, "asymmetry": 0.9, "isotope": "14N", "quadrupole_coupling_size_MHz": 5.9, "highest_NQR_line_MHz": 5.76}, "N4": {"Vzz_1e21_V_per_m2": 7.45, "asymmetry": 0.07, "isotope": "14N", "quadrupole_coupling_size_MHz": 3.68, "highest_NQR_line_MHz": 2.82}, "N5": {"Vzz_1e21_V_per_m2": -6.95, "asymmetry": 0.48, "isotope": "14N", "quadrupole_coupling_size_MHz": 3.43, "highest_NQR_line_MHz": 2.98}, "Cl1": {"Vzz_1e21_V_per_m2": -3.6, "asymmetry": 0.22, "Vzz_axis": "at 84° to the line to its nearest atom, an H", "isotope": "35Cl", "quadrupole_coupling_size_MHz": 7.11, "highest_NQR_line_MHz": 3.58}, "Cl2": {"Vzz_1e21_V_per_m2": -2.44, "asymmetry": 0.61, "Vzz_axis": "at 72° to the line to its nearest atom, an H", "isotope": "35Cl", "quadrupole_coupling_size_MHz": 4.82, "highest_NQR_line_MHz": 2.55}}}, "ground_state": {"method": "r²SCAN+rVV10", "program": "dft", "energy_above_hull_meV_per_atom": 188, "magnetic_order": "none"}, "notes_on_the_results": {"notes": ["By Löwdin's projections, Cl1's p orbital along the axis of Vzz holds 1.95 electrons, and the two across it 1.86 each on average; Cl2's p orbital along the axis of Vzz holds 1.92 electrons, and the two across it 1.87 each on average. These counts move charge from anions to cations, so they compare only between sites with like neighbours, and to about 0.03 electron. In our tests an imbalance of under 0.2 electron followed the gradient poorly.", "Where the asymmetry is near 1, Vzz's sign and axis say little."]}, "run_times": {"this_property": ["r²SCAN+rVV10 single point with electric field gradients (68 atoms, 80 k-points): 28 s on 16 vCPUs (Intel Xeon).", "r²SCAN+rVV10 single point (68 atoms, 80 k-points): 50 s on 16 vCPUs (Intel Xeon).", "Together these used 21 vCPU-minutes."]}}